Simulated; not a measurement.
{"formula": "TlYHgF6", "space_group": "P312", "property": "relaxed structure and formation energy", "method": {"name": "r²SCAN", "program": "our DFT code", "known_error": "On oxides and halides in our tests, it missed measured formation enthalpies by 0.07 eV per atom and volumes by 1% on average. Its competing phases and elements may have used any of our builds. Put on one zero, their energies agreed within 0.13 meV per atom in nine of ten, but about one magnetic run in fifty ended in another state."}, "notes": ["A learned potential took the relaxation's first steps, and DFT finished it. No distortion of lower symmetry was looked for, except any that an order of spins or orbitals brings, so the crystal may be unstable against one.", "The values with spin–orbit coupling rest on a further run, with no atom moved. All the others leave it out. In our tests on six compounds, our DFT code and VASP differed by 0.01 eV per atom on average in the coupling's effect on the formation energy.", "The hull is built from a list of measured and predicted phases of these elements, in the same method. Most of those were relaxed by a learned potential and then loosely by DFT, which in a few left the potential's cell as it was.", "In our tests the cohesive energies of 22 transition metals missed by 0.4 eV per atom on average, and a compound carries its elements' errors in proportion.", "Without spin–orbit coupling, which lowers free atoms of Tl, Pb, Bi and Po, the cohesive energy is too high.", "Our list of phases has no other structure of this formula, so none was compared.", "The gap of a halide in r²SCAN is typically 25 to 35% too narrow, by our tests."], "values": {"formation_energy_eV_per_atom": -2.847, "energy_above_hull_meV_per_atom": 124, "cohesive_energy_eV_per_atom": 4.17, "band_gap_eV": 3.36, "gap_is_direct": false, "least_direct_gap_eV": 3.53, "density_g_per_cm3": 5.67, "volume_Å3_per_atom": 19.8, "magnetic_order": "none", "formation_energy_with_spin_orbit_eV_per_atom": -2.818, "band_gap_with_spin_orbit_eV": 3.31, "least_direct_gap_with_spin_orbit_eV": 3.51, "dimensions_of_bonding": 3, "is_polar": false, "nearest_neighbours_Å": {"Y–F": 2.18, "Hg–F": 2.32, "Tl–F": 2.79}, "neighbours": {"Tl": "6 F at 2.79 Å [TlF₆ octahedron]", "Y": "6 F at 2.18 Å [YF₆ octahedron, angles 79 to 95°]", "Hg": "6 F at 2.32 Å [HgF₆ octahedron, angles 73 to 97°]", "F": "1 Y at 2.18 Å, 1 Hg at 2.32 Å and 1 Tl at 2.79 Å"}, "shortest_distances_of_other_pairs_Å": {"Y–Hg": 3.55}, "lowest_mixture_of_other_formulas": [{"formula": "TlY3F10", "space_group": "P6_3mc", "share_of_atoms": 0.518, "formation_energy_eV_per_atom": -4.131, "structure_is_from": "the Materials Project"}, {"formula": "Tl3F5", "space_group": "Pnma", "share_of_atoms": 0.198, "formation_energy_eV_per_atom": -2.007, "structure_is_from": "Alexandria"}, {"formula": "HgF2", "space_group": "Fm-3m", "share_of_atoms": 0.185, "formation_energy_eV_per_atom": -1.614, "structure_is_from": "the Materials Project"}, {"formula": "HgF", "space_group": "I4/mmm", "share_of_atoms": 0.099, "formation_energy_eV_per_atom": -1.358, "structure_is_from": "the Materials Project"}], "energy_above_that_mixture_meV_per_atom": 124}, "structure": {"cell": {"a": 6.15, "c": 5.44}, "sites": [["Tl", "1a", 0, 0, 0], ["Y", "1d", "1/3", "2/3", 0.5], ["Hg", "1f", "2/3", "1/3", 0.5], ["F", "6l", 0.0161, 0.3835, 0.712]], "relaxed_in": "r²SCAN", "before_relaxation": {"source": "a calculated one from the Alexandria database", "space_group": "P312", "cell": {"a": 6.231, "c": 5.561}, "sites": [["Tl", "1a", 0, 0, 0], ["Y", "1d", "1/3", "2/3", 0.5], ["Hg", "1f", "2/3", "1/3", 0.5], ["F", "6l", 0.0175, 0.3838, 0.7104]]}}, "notes_on_the_results": {"notes": ["Through its 6 F, Tl shares corners with 6 Y and 6 Hg. Through its 6 F, Y shares edges with 3 Hg, and corners with 6 Tl. Through its 6 F, Hg shares edges with 3 Y, and corners with 6 Tl.", "The formation energy is relative to hcp Tl, hcp Y (ferromagnetic in r²SCAN, unlike the real metal; the moments lower that metal by about 40 meV per Y atom), solid Hg and F₂ molecules.", "No moments survive from a start with parallel spins.", "The band gap is indirect, from a point near k = (0.65, −0.31, 0.23) to A. The least direct gap lies at A. Here k is in the reciprocal axes of the conventional cell."]}, "run_times": {"relaxation_and_ground_state": ["The learned potential PET-MAD, first guess at the structure, which DFT may not use (9 atoms): 10 s on 4 vCPUs (AMD EPYC).", "Our DFT code, r²SCAN single point, 2 runs (9 atoms, 4×4×4 k-mesh): 8 s and 15 s (spin-polarised) on 4 vCPUs (Intel Xeon).", "Our DFT code, r²SCAN relaxation (9 atoms, 4×4×4 k-mesh, 7 steps): 22 s on 4 vCPUs (Intel Xeon).", "Our DFT code, r²SCAN relaxation (9 atoms, 252 k-points, 2 steps): 11 s on 16 vCPUs (Intel Xeon).", "Our DFT code, r²SCAN single point with band energies, 3 runs (9 atoms, 80 k-points): from 10 s (bands at 12 k-points) to 17 s (bands at 39 k-points) on 4 vCPUs (Intel Xeon), summing to 40 s.", "Our DFT code, r²SCAN+SOC single point with band energies (9 atoms, 4×4×4 k-mesh, bands at 11 k-points): 23 s on 4 vCPUs (Intel Xeon).", "Together these used 11 vCPU-minutes."]}}